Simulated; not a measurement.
{"formula": "K3CeSc2S6", "space_group": "C2/m", "property": "magnetic ground state among collinear orders", "method": {"name": "r²SCAN", "program": "dft", "known_error": "On compounds of Ce, Yb and the actinides in our tests, it told rightly whether a magnet has a net moment or is an antiferromagnet in 29 of 41, and gave moments to 30 of 43 that have no magnetic order. Its competing phases and elements may have used any of our builds. Put on one zero, their energies agreed within 0.13 meV per atom in nine of ten, but about one magnetic run in fifty ended in another state."}, "notes": ["The moments are spins alone, and a site's is that within a sphere whose radius is about 0.4 of its atom's shortest bond.", "r²SCAN leaves the 4f electron of trivalent Ce at the Fermi level, which can make an insulator a metal. A partly filled 4f shell has several states in r²SCAN, and a calculation can end in one that is up to 0.1 eV per atom above the lowest.", "Beside the open 4f shell of trivalent Ce, Eu or Yb, the gap in r²SCAN usually opens at the 4f levels, and was 4 to 8 times too narrow in our tests on five oxides.", "The moment on Ce is the spin alone, without the orbital moment, which opposes the spin and is usually larger."], "caution": "Some of these results are doubtful; see the notes after them.", "values": {"magnetic_order": "ferromagnetic", "kind_of_order_is_decided_in_this_method": false, "net_moment_μB_per_formula_unit": 1.0, "magnetisation_T": 0.039, "site_moments_μB": {"Ce": 0.99}, "list_of_orders": [{"order": "parallel spins", "energy_meV_per_magnetic_atom": 0}, {"order": "spins opposed in none of the Ce–Ce pairs at 6.87 Å and all at 7.64 Å", "energy_meV_per_magnetic_atom": 0.0}, {"order": "spins opposed in 2/3 of the Ce–Ce pairs at 6.87 Å and none at 7.64 Å", "energy_meV_per_magnetic_atom": 0.3}, {"order": "spins opposed in 2/3 of the Ce–Ce pairs at 6.87 Å and all at 7.64 Å", "energy_meV_per_magnetic_atom": 0.3}]}, "structure": {"cell": {"a": 6.873, "b": 11.908, "c": 7.64, "beta": 107.55}, "sites": [["K", "2a", 0, 0, 0], ["K", "4g", 0, 0.337, 0], ["Ce", "2d", 0, 0.5, 0.5], ["Sc", "4h", 0, 0.1672, 0.5], ["S", "4i", 0.2103, 0, 0.6968], ["S", "8j", 0.244, 0.3223, 0.6977]], "relaxed_in": "r²SCAN", "starting_structure": "a calculated one from the Alexandria database"}, "ground_state": {"method": "r²SCAN", "program": "dft", "energy_above_hull_meV_per_atom": 23}, "notes_on_the_results": {"notes": ["By their coarse meshes of k-points, the list's energies can be several meV off.", "The lowest orders that were compared lie within 1 meV per magnetic atom of each other, so in this method the crystal would order only below about 10 K, if at all, unless other pairs of spins couple more strongly.", "The magnetic order is undecided, since the lowest states are too close to rank with confidence. One of them has opposed spins and no net moment, and the values are for another.", "This is the lowest state found from seven collinear starts. The list's distances and energies, per Ce, are from rougher runs with fewer k-points, on the structure relaxed from parallel spins. With the full k-points, and relaxed only where that promised a gain, the best other state lies within 0.1 meV per Ce of it. The list leaves out the state without moments, which lies at +617."]}}